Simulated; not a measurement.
{"material": "ScPt₃ on CdTe(110)", "family": "metallic compounds on III–V and II–VI semiconductors", "design": {"semiconductor": "CdTe", "face": "(110)", "contact": "ScPt3"}, "name": "ScPt₃ on CdTe(110)", "semiconductor": "CdTe", "semiconductor_face": "(110)", "contact": "ScPt3", "contact_structure": "relaxed from COD 1523300", "contact_space_group": "Pm-3m", "spin": "none, so any magnetic order is left out", "terminating_element": null, "segregated_element": null, "method": "Periodic cells of alternating semiconductor and contact, each with two interfaces and its own orientation of the contact, which takes the strain. The learned potential PET-MAD chose each cell's endings and arrangement. Our DFT code then relaxed all but the semiconductor's middle in r²SCAN (PAW, 480 eV). A barrier joins r²SCAN's Fermi level to the bulk's HSE06 band edges through the electrostatic potential in that middle, with spin–orbit coupling in the valence edge. It and the interface energy are means of the cell's two interfaces. The interface energy is against the bulk semiconductor and the strained contact, whose strain energy is the learned potential's, at the chemical potentials given, which are in the middle of any range that is left free, and against the pure element for any added atoms. That with no reservoir has each cell at the potentials that favour it least, of those that the two crystals allow. A relaxation has settled once its forces are under 0.12 eV/Å and the next step promises under 0.03 eV, or once they are under 0.35 eV/Å and two steps have gained under 0.03 eV.", "check_against_measurements": {"summary": "This method failed its comparison with measurements on such contacts. Against 47 published barriers of cleanly laid contacts on III–V crystals, nearly all pure metals and two on an antimony-covered face, it was 0.30 eV off (root mean square), and 0.19 eV too low on average. The difference between two contacts on one crystal was 0.22 eV off, which is worse than the 0.17 eV of predicting none, though the difference between two semiconductors under one metal did beat that. These compounds, the ordered alloys and interface energies are unchecked. So these values are this method's, and aren't known to be a real contact's.", "properties": {}}, "notes": ["every interface is clean and at 0 K; the search lets the outer 3 to 4 Å of each crystal mix, which for a reactive metal can take up most or all of the contact, as that may be only 11 Å thick", "the search is short and can miss the lowest arrangement, and the barriers have no image lowering or band bending", "the k-mesh is shifted to leave out the zone's centre, so states at a band's very edge aren't sampled; a negative barrier means that the Fermi level lies in the band, and its size is rough", "VASP supplied the band edges' small steps from the k-mesh to the true extrema, and the spin–orbit shift", "the comparison with measurements above has no II–VI crystal; in a separate one, electron barriers on ZnS, ZnTe and CdTe were nearly 0.4 eV too low"], "caution": "Some of these results are doubtful; see the notes after them.", "electron_barrier_eV": 0.15, "hole_barrier_eV": 1.09, "hse06_band_gap_eV": 1.24, "interface_energy_J_per_m2": 0.88, "interface_energy_with_no_reservoir_J_per_m2": 1.73, "values_are": "means over the cells", "cells_without_a_result": 0, "barrier_standard_error_eV": 0.28, "barrier_standard_error_is": "from these cells' scatter", "chemical_potentials_against_the_elements_eV": {"Cd": -0.57, "Te": -0.57, "Sc": -2.26, "Pt": -0.75}, "cells": [{"contact_face": "(110)", "contact_strains_percent": [1.0, 1.0], "area_angstrom2": 91.3, "formula": "Cd35Pt52Sc20Te39", "electron_barrier_eV": 0.44, "hole_barrier_eV": 0.81, "interface_energy_J_per_m2": 0.9, "rough_electron_barriers_at_the_semiconductors_upper_and_lower_faces_from_the_field_in_its_middle_eV": [0.38, 0.5], "k_mesh": [4, 2, 1], "largest_force_eV_per_angstrom": 0.082, "relaxation_settled": true, "thickest_mixed_layer_angstrom": 0.0, "contact_atoms": 72, "contact_atoms_over_3.6_angstrom_from_the_semiconductors": 43, "structure_from_the_learned_potential": {"lattice_angstrom": [[4.639, 6.561, 0.0], [-9.278, 6.561, 0.0], [4.315, -1.401, 41.419]], "species": ["Sc", "Sc", "Sc", "Sc", "Pt", "Pt", "Pt", "Pt", "Pt", "Pt", "Pt", "Pt", "Pt", "Pt", "Pt", "Pt", "Pt", "Sc", "Sc", "Sc", "Pt", "Sc", "Pt", "Pt", "Te", "Te", "Cd", "Cd", "Te", "Te", "Cd", "Te", "Te", "Te", "Te", "Cd", "Cd", "Cd", "Te", "Te", "Te", "Cd", "Cd", "Cd", "Te", "Te", "Te", "Cd", "Cd", "Cd", "Te", "Te", "Te", "Cd", "Cd", "Cd", "Te", "Te", "Te", "Cd", "Cd", "Cd", "Te", "Te", "Te", "Cd", "Cd", "Cd", "Te", "Te", "Te", "Cd", "Cd", "Cd", "Te", "Te", "Te", "Cd", "Cd", "Cd", "Te", "Te", "Te", "Cd", "Cd", "Cd", "Cd", "Cd", "Cd", "Te", "Te", "Te", "Te", "Te", "Cd", "Cd", "Te", "Te", "Sc", "Sc", "Sc", "Pt", "Sc", "Pt", "Pt", "Pt", "Pt", "Pt", "Pt", "Pt", "Pt", "Pt", "Pt", "Pt", "Pt", "Pt", "Pt", "Pt", "Sc", "Sc", "Sc", "Sc", "Pt", "Pt", "Pt", "Pt", "Pt", "Pt", "Pt", "Pt", "Pt", "Pt", "Pt", "Pt", "Sc", "Sc", "Sc", "Sc", "Pt", "Pt", "Pt", "Pt", "Pt", "Pt", "Pt", "Pt"], "cartesian_positions_angstrom": [[-3.674, 8.375, -16.938], [-1.379, 1.836, -16.9], [-5.993, 5.109, -16.88], [0.949, 5.111, -16.872], [-1.35, 6.754, -16.873], [-8.35, 6.746, -16.85], [-3.693, 3.45, -16.859], [-5.978, 10.046, -16.853], [0.961, 2.641, -15.502], [-6.024, 7.582, -15.491], [-3.646, 10.844, -15.454], [-3.666, 5.906, -15.468], [-1.406, 4.303, -15.47], [3.261, 5.949, -15.413], [-1.347, 9.2, -15.399], [0.966, 7.555, -15.375], [-3.637, 8.38, -14.162], [-1.409, 6.751, -14.164], [-3.687, 3.464, -14.126], [-5.871, 10.182, -14.07], [-5.975, 5.066, -14.076], [-8.396, 6.586, -14.06], [0.91, 5.046, -14.066], [-1.395, 1.92, -14.037], [-5.575, 7.357, -12.803], [0.802, 2.7, -12.737], [2.394, 6.581, -12.391], [-2.252, 9.58, -12.219], [-0.42, 5.862, -11.661], [-4.591, 11.539, -11.645], [-1.882, 3.202, -11.497], [-4.485, 4.412, -11.434], [-2.467, 8.347, -9.423], [-6.937, 8.23, -9.415], [-2.143, 1.628, -9.168], [-9.09, 6.478, -9.147], [-4.671, 6.571, -9.19], [-0.06, 6.965, -8.997], [-4.656, 4.869, -6.943], [-4.688, 11.413, -6.884], [0.056, 4.974, -6.99], [-2.375, 9.814, -6.984], [-6.974, 9.718, -7.042], [-2.261, 3.364, -6.891], [-2.32, 8.201, -4.639], [-6.959, 8.201, -4.639], [-2.32, 1.64, -4.639], [-4.639, 6.561, -4.639], [-9.278, 6.561, -4.639], [0.0, 6.561, -4.639], [-4.639, 4.92, -2.32], [-4.639, 11.481, -2.32], [0.0, 4.92, -2.32], [-2.32, 9.841, -2.32], [-6.959, 9.841, -2.32], [-2.32, 3.28, -2.32], [-2.32, 8.201, 0.0], [-6.959, 8.201, 0.0], [-2.32, 1.64, 0.0], [-4.639, 6.561, 0.0], [-9.278, 6.561, 0.0], [0.0, 6.561, 0.0], [-4.639, 4.92, 2.32], [-4.639, 11.481, 2.32], [0.0, 4.92, 2.32], [-2.32, 9.841, 2.32], [-6.959, 9.841, 2.32], [-2.32, 3.28, 2.32], [-2.32, 8.201, 4.639], [-6.959, 8.201, 4.639], [-2.32, 1.64, 4.639], [-4.639, 6.561, 4.639], [-9.278, 6.561, 4.639], [0.0, 6.561, 4.639], [-4.644, 4.981, 7.032], [-4.65, 11.497, 6.931], [-0.018, 4.922, 6.992], [-2.305, 9.895, 6.897], [-6.962, 9.861, 6.934], [-2.36, 3.303, 6.937], [-2.363, 8.233, 9.181], [-6.93, 8.19, 9.23], [2.253, 8.162, 9.242], [-9.266, 6.586, 9.241], [-0.108, 6.57, 9.341], [-4.625, 6.526, 9.476], [-2.512, 3.557, 11.221], [2.403, 3.504, 11.29], [-2.287, 10.069, 11.329], [-4.6, 11.648, 11.572], [-0.059, 4.87, 11.65], [-4.685, 5.114, 11.946], [-2.003, 8.002, 13.362], [-6.849, 9.646, 14.236], [-0.683, 5.503, 14.421], [-4.481, 8.109, 14.531], [-2.291, 1.704, 14.618], [-8.157, 5.785, 14.817], [-1.652, 8.619, 16.134], [2.945, 5.382, 16.128], [0.528, 2.023, 16.136], [-1.718, 3.724, 16.17], [-3.991, 5.311, 16.184], [-6.274, 6.951, 16.208], [0.66, 7.006, 16.222], [-3.974, 10.235, 16.304], [0.624, 4.527, 17.449], [-1.668, 6.162, 17.445], [-3.971, 7.778, 17.464], [-6.272, 4.506, 17.499], [-6.347, 9.449, 17.49], [-4.019, 2.902, 17.517], [-8.659, 6.201, 17.571], [-1.704, 1.272, 17.596], [-3.994, 5.352, 18.895], [2.932, 5.336, 18.897], [0.633, 2.095, 18.903], [-1.688, 8.626, 18.91], [-6.301, 6.99, 18.969], [-1.683, 3.731, 18.981], [0.614, 6.974, 18.986], [-4.008, 10.248, 18.996], [-6.319, 4.53, 20.341], [-1.687, 1.247, 20.345], [-3.996, 7.796, 20.343], [0.631, 4.524, 20.326], [-8.645, 6.167, 20.33], [-4.008, 2.893, 20.344], [-6.33, 9.445, 20.322], [-1.701, 6.175, 20.339], [-4.003, 10.268, 21.75], [0.627, 6.987, 21.74], [-6.326, 6.984, 21.743], [-1.69, 3.714, 21.748], [-1.684, 8.632, 21.738], [2.952, 5.346, 21.731], [-4.012, 5.344, 21.748], [0.634, 2.061, 21.738], [-4.006, 2.896, 23.136], [-8.654, 6.168, 23.144], [-1.694, 6.165, 23.159], [-6.332, 9.451, 23.114], [-6.334, 4.527, 23.152], [-1.679, 1.246, 23.144], [-4.01, 7.815, 23.159], [0.636, 4.515, 23.124]]}, "structure_relaxed_in_r2scan": {"lattice_angstrom": [[4.639, 6.561, 0.0], [-9.278, 6.561, 0.0], [4.303, -1.374, 41.47]], "species": ["Sc", "Sc", "Sc", "Sc", "Pt", "Pt", "Pt", "Pt", "Pt", "Pt", "Pt", "Pt", "Pt", "Pt", "Pt", "Pt", "Pt", "Sc", "Sc", "Sc", "Pt", "Sc", "Pt", "Pt", "Te", "Te", "Cd", "Cd", "Te", "Te", "Cd", "Te", "Te", "Te", "Te", "Cd", "Cd", "Cd", "Te", "Te", "Te", "Cd", "Cd", "Cd", "Te", "Te", "Te", "Cd", "Cd", "Cd", "Te", "Te", "Te", "Cd", "Cd", "Cd", "Te", "Te", "Te", "Cd", "Cd", "Cd", "Te", "Te", "Te", "Cd", "Cd", "Cd", "Te", "Te", "Te", "Cd", "Cd", "Cd", "Te", "Te", "Te", "Cd", "Cd", "Cd", "Te", "Te", "Te", "Cd", "Cd", "Cd", "Cd", "Cd", "Cd", "Te", "Te", "Te", "Te", "Te", "Cd", "Cd", "Te", "Te", "Sc", "Sc", "Sc", "Pt", "Sc", "Pt", "Pt", "Pt", "Pt", "Pt", "Pt", "Pt", "Pt", "Pt", "Pt", "Pt", "Pt", "Pt", "Pt", "Pt", "Sc", "Sc", "Sc", "Sc", "Pt", "Pt", "Pt", "Pt", "Pt", "Pt", "Pt", "Pt", "Pt", "Pt", "Pt", "Pt", "Sc", "Sc", "Sc", "Sc", "Pt", "Pt", "Pt", "Pt", "Pt", "Pt", "Pt", "Pt"], "cartesian_positions_angstrom": [[-3.648, 8.37, -16.96], [-1.371, 1.811, -16.923], [-5.977, 5.085, -16.908], [0.972, 5.102, -16.915], [-1.327, 6.744, -16.926], [-8.325, 6.731, -16.868], [-3.682, 3.437, -16.92], [-5.969, 10.018, -16.866], [0.995, 2.603, -15.501], [-5.993, 7.547, -15.504], [-3.63, 10.83, -15.466], [-3.641, 5.904, -15.521], [-1.384, 4.296, -15.523], [3.286, 5.928, -15.438], [-1.324, 9.184, -15.452], [0.975, 7.541, -15.433], [-3.606, 8.354, -14.197], [-1.392, 6.746, -14.205], [-3.662, 3.451, -14.222], [-5.841, 10.177, -14.107], [-5.933, 5.022, -14.039], [-8.363, 6.537, -14.082], [0.882, 5.05, -14.109], [-1.395, 1.944, -14.09], [-5.537, 7.346, -12.835], [0.77, 2.721, -12.816], [2.355, 6.593, -12.49], [-2.416, 9.636, -12.179], [-0.467, 5.79, -11.659], [-4.653, 11.586, -11.591], [-1.97, 3.131, -11.559], [-4.587, 4.388, -11.479], [-2.463, 8.32, -9.41], [-6.928, 8.276, -9.403], [-2.161, 1.667, -9.137], [-9.086, 6.548, -9.124], [-4.7, 6.588, -9.187], [-0.038, 6.933, -9.025], [-4.665, 4.878, -6.943], [-4.675, 11.431, -6.894], [0.06, 4.976, -6.984], [-2.373, 9.804, -6.993], [-6.964, 9.729, -7.029], [-2.269, 3.387, -6.873], [-2.32, 8.201, -4.639], [-6.959, 8.201, -4.639], [-2.32, 1.64, -4.639], [-4.639, 6.561, -4.639], [-9.278, 6.561, -4.639], [0.0, 6.561, -4.639], [-4.639, 4.92, -2.32], [-4.639, 11.481, -2.32], [0.0, 4.92, -2.32], [-2.32, 9.841, -2.32], [-6.959, 9.841, -2.32], [-2.32, 3.28, -2.32], [-2.32, 8.201, 0.0], [-6.959, 8.201, 0.0], [-2.32, 1.64, 0.0], [-4.639, 6.561, 0.0], [-9.278, 6.561, 0.0], [0.0, 6.561, 0.0], [-4.639, 4.92, 2.32], [-4.639, 11.481, 2.32], [0.0, 4.92, 2.32], [-2.32, 9.841, 2.32], [-6.959, 9.841, 2.32], [-2.32, 3.28, 2.32], [-2.32, 8.201, 4.639], [-6.959, 8.201, 4.639], [-2.32, 1.64, 4.639], [-4.639, 6.561, 4.639], [-9.278, 6.561, 4.639], [0.0, 6.561, 4.639], [-4.638, 4.955, 6.992], [-4.656, 11.468, 6.917], [-0.021, 4.928, 7.006], [-2.302, 9.876, 6.9], [-6.983, 9.851, 6.927], [-2.349, 3.285, 6.939], [-2.343, 8.217, 9.18], [-6.958, 8.112, 9.182], [2.258, 8.156, 9.251], [-9.31, 6.527, 9.23], [-0.088, 6.543, 9.379], [-4.6, 6.504, 9.408], [-2.499, 3.597, 11.174], [2.387, 3.541, 11.093], [-2.316, 10.073, 11.314], [-4.658, 11.61, 11.58], [-0.027, 4.83, 11.711], [-4.691, 5.117, 11.857], [-1.936, 8.03, 13.33], [-6.649, 9.679, 14.588], [-0.705, 5.53, 14.492], [-4.34, 7.968, 14.613], [-2.231, 1.652, 14.688], [-8.132, 5.812, 14.859], [-1.641, 8.657, 16.163], [2.962, 5.503, 16.205], [0.485, 2.02, 16.187], [-1.763, 3.737, 16.204], [-4.007, 5.288, 16.265], [-6.243, 6.934, 16.236], [0.636, 7.052, 16.269], [-3.964, 10.239, 16.287], [0.605, 4.55, 17.46], [-1.684, 6.188, 17.471], [-3.951, 7.793, 17.497], [-6.296, 4.504, 17.538], [-6.389, 9.494, 17.465], [-4.039, 2.916, 17.567], [-8.633, 6.204, 17.593], [-1.719, 1.31, 17.638], [-4.008, 5.37, 18.953], [2.934, 5.368, 18.912], [0.624, 2.109, 18.913], [-1.692, 8.633, 18.948], [-6.293, 7.011, 18.987], [-1.69, 3.768, 19.001], [0.598, 6.989, 19.016], [-4.005, 10.254, 19.0], [-6.317, 4.536, 20.383], [-1.686, 1.265, 20.365], [-4.0, 7.817, 20.386], [0.64, 4.539, 20.336], [-8.632, 6.176, 20.341], [-4.015, 2.91, 20.389], [-6.32, 9.455, 20.297], [-1.707, 6.195, 20.38], [-4.004, 10.277, 21.771], [0.627, 7.002, 21.763], [-6.322, 6.998, 21.769], [-1.686, 3.727, 21.766], [-1.688, 8.641, 21.778], [2.957, 5.364, 21.734], [-4.008, 5.365, 21.787], [0.635, 2.075, 21.733], [-4.004, 2.915, 23.174], [-8.652, 6.182, 23.136], [-1.683, 6.174, 23.197], [-6.338, 9.468, 23.111], [-6.325, 4.531, 23.178], [-1.676, 1.262, 23.137], [-4.014, 7.826, 23.206], [0.642, 4.527, 23.128]]}}, {"contact_face": "(100)", "contact_strains_percent": [1.0, -4.8], "area_angstrom2": 91.3, "formula": "Cd35Pt59Sc24Te37", "electron_barrier_eV": -0.13, "hole_barrier_eV": 1.38, "interface_energy_J_per_m2": 0.86, "k_mesh": [4, 2, 1], "largest_force_eV_per_angstrom": 0.095, "relaxation_settled": true, "thickest_mixed_layer_angstrom": 0.0, "contact_atoms": 83, "contact_atoms_over_3.6_angstrom_from_the_semiconductors": 60, "structure_from_the_learned_potential": {"lattice_angstrom": [[4.639, 6.561, 0.0], [-9.278, 6.561, 0.0], [-5.032, -1.009, 42.909]], "species": ["Pt", "Pt", "Pt", "Pt", "Pt", "Pt", "Pt", "Pt", "Pt", "Pt", "Pt", "Pt", "Pt", "Pt", "Sc", "Pt", "Sc", "Sc", "Sc", "Sc", "Pt", "Pt", "Sc", "Te", "Te", "Cd", "Te", "Cd", "Cd", "Cd", "Te", "Cd", "Cd", "Te", "Te", "Te", "Te", "Te", "Cd", "Cd", "Cd", "Te", "Te", "Te", "Cd", "Cd", "Cd", "Te", "Te", "Te", "Cd", "Cd", "Cd", "Te", "Te", "Te", "Cd", "Cd", "Cd", "Te", "Te", "Te", "Cd", "Cd", "Cd", "Te", "Te", "Te", "Cd", "Cd", "Cd", "Te", "Te", "Te", "Cd", "Cd", "Cd", "Cd", "Te", "Cd", "Cd", "Te", "Te", "Cd", "Cd", "Te", "Te", "Te", "Cd", "Te", "Cd", "Cd", "Te", "Te", "Te", "Sc", "Pt", "Sc", "Sc", "Sc", "Pt", "Pt", "Sc", "Sc", "Pt", "Pt", "Pt", "Pt", "Pt", "Pt", "Pt", "Pt", "Pt", "Pt", "Pt", "Pt", "Pt", "Pt", "Pt", "Sc", "Sc", "Sc", "Sc", "Sc", "Sc", "Pt", "Pt", "Pt", "Pt", "Pt", "Pt", "Pt", "Pt", "Pt", "Pt", "Pt", "Pt", "Pt", "Pt", "Pt", "Pt", "Pt", "Pt", "Sc", "Sc", "Sc", "Sc", "Sc", "Sc", "Pt", "Pt", "Pt", "Pt", "Pt", "Pt"], "cartesian_positions_angstrom": [[3.494, 7.398, -16.221], [-4.995, 8.462, -16.092], [-7.763, 7.952, -16.121], [0.421, 9.579, -16.073], [-5.437, 11.24, -16.115], [-1.502, 3.577, -16.109], [1.133, 4.158, -16.087], [0.814, 6.828, -16.078], [-2.693, 11.772, -16.026], [-1.881, 6.277, -15.994], [-4.597, 5.741, -15.961], [-2.277, 9.013, -15.915], [-6.576, 9.567, -14.188], [2.061, 8.43, -14.169], [-3.93, 10.24, -14.116], [-9.031, 6.497, -14.097], [-6.303, 6.881, -14.062], [-0.629, 7.754, -14.059], [-2.862, 4.622, -14.046], [0.052, 2.69, -14.019], [-1.089, 10.583, -13.921], [-3.459, 7.454, -13.915], [2.225, 5.665, -13.916], [-0.268, 5.272, -12.184], [-4.594, 5.741, -12.024], [-2.322, 9.158, -11.889], [-4.651, 11.854, -11.729], [-2.552, 2.103, -11.659], [-6.618, 9.469, -11.637], [-0.097, 6.315, -9.493], [-2.245, 8.198, -9.254], [-9.191, 6.663, -9.25], [-4.616, 6.665, -9.245], [-6.916, 8.329, -9.15], [2.224, 8.016, -9.036], [-4.652, 4.954, -7.013], [-4.585, 11.513, -6.992], [-0.036, 4.923, -7.021], [-2.297, 9.85, -6.911], [-6.94, 9.968, -6.821], [-2.35, 3.336, -6.872], [-2.32, 8.201, -4.639], [-6.959, 8.201, -4.639], [-2.32, 1.64, -4.639], [-4.639, 6.561, -4.639], [-9.278, 6.561, -4.639], [0.0, 6.561, -4.639], [-4.639, 4.92, -2.32], [-4.639, 11.481, -2.32], [0.0, 4.92, -2.32], [-2.32, 9.841, -2.32], [-6.959, 9.841, -2.32], [-2.32, 3.28, -2.32], [-2.32, 8.201, 0.0], [-6.959, 8.201, 0.0], [-2.32, 1.64, 0.0], [-4.639, 6.561, 0.0], [-9.278, 6.561, 0.0], [0.0, 6.561, 0.0], [-4.639, 4.92, 2.32], [-4.639, 11.481, 2.32], [0.0, 4.92, 2.32], [-2.32, 9.841, 2.32], [-6.959, 9.841, 2.32], [-2.32, 3.28, 2.32], [-2.32, 8.201, 4.639], [-6.959, 8.201, 4.639], [-2.32, 1.64, 4.639], [-4.639, 6.561, 4.639], [-9.278, 6.561, 4.639], [0.0, 6.561, 4.639], [-4.644, 4.913, 6.985], [-4.633, 11.526, 7.002], [0.014, 4.873, 6.91], [-2.34, 9.878, 6.88], [-6.918, 9.838, 6.936], [-2.317, 3.252, 6.969], [-0.002, 0.149, 9.235], [-2.32, 8.077, 9.114], [-4.712, 6.601, 9.248], [0.074, 6.489, 9.194], [-2.337, 1.688, 9.355], [-6.938, 8.307, 9.378], [-2.304, 10.082, 10.961], [2.247, 3.771, 11.362], [-4.556, 4.814, 11.554], [-4.525, 11.619, 11.6], [-0.09, 5.178, 11.642], [-2.12, 3.227, 11.76], [-1.878, 1.636, 14.149], [-8.897, 6.242, 14.158], [-5.17, 4.623, 14.226], [-1.592, 6.402, 14.628], [-4.631, 8.54, 14.627], [1.651, 4.138, 14.637], [0.302, 2.419, 16.5], [0.016, 5.283, 16.517], [-0.346, 8.125, 16.588], [2.78, 5.942, 16.596], [-3.392, 10.312, 16.598], [-3.096, 7.485, 16.595], [-6.161, 9.65, 16.591], [-5.869, 6.846, 16.645], [-2.757, 4.698, 16.66], [-2.358, 2.056, 16.691], [-8.484, 6.364, 16.704], [-5.399, 4.211, 16.718], [1.554, 4.198, 18.528], [-1.527, 6.386, 18.548], [-4.633, 8.576, 18.582], [1.165, 6.928, 18.623], [-1.13, 3.651, 18.629], [-1.927, 9.118, 18.65], [-7.347, 8.037, 18.648], [-5.022, 11.297, 18.657], [-4.239, 5.854, 18.683], [-0.77, 0.92, 18.706], [-3.853, 3.103, 18.725], [-6.95, 5.29, 18.751], [0.407, 2.566, 20.71], [-5.794, 6.95, 20.715], [-2.678, 4.749, 20.708], [2.709, 5.825, 20.695], [-3.48, 10.207, 20.717], [-0.377, 8.014, 20.712], [0.019, 5.29, 20.648], [-6.184, 9.67, 20.673], [-3.08, 7.485, 20.672], [-2.302, 2.009, 20.735], [-8.505, 6.393, 20.741], [-5.394, 4.196, 20.744], [1.568, 4.187, 22.73], [-4.644, 8.583, 22.735], [-1.532, 6.381, 22.711], [-0.756, 0.91, 22.76], [-6.956, 5.297, 22.763], [-3.856, 3.105, 22.752], [-1.134, 3.643, 22.734], [-7.336, 8.028, 22.759], [-4.252, 5.848, 22.73], [1.181, 6.916, 22.727], [-5.021, 11.306, 22.757], [-1.932, 9.127, 22.727], [0.404, 2.535, 24.815], [-5.79, 6.952, 24.8], [-2.689, 4.752, 24.713], [2.737, 5.83, 24.802], [-3.495, 10.216, 24.784], [-0.376, 8.015, 24.716], [0.034, 5.264, 24.738], [-6.193, 9.662, 24.825], [-3.097, 7.494, 24.727], [-2.314, 1.996, 24.773], [-8.471, 6.386, 24.824], [-5.418, 4.218, 24.798]]}, "structure_relaxed_in_r2scan": {"lattice_angstrom": [[4.639, 6.561, 0.0], [-9.278, 6.561, 0.0], [-5.023, -0.987, 42.919]], "species": ["Pt", "Pt", "Pt", "Pt", "Pt", "Pt", "Pt", "Pt", "Pt", "Pt", "Pt", "Pt", "Pt", "Pt", "Sc", "Pt", "Sc", "Sc", "Sc", "Sc", "Pt", "Pt", "Sc", "Te", "Te", "Cd", "Te", "Cd", "Cd", "Cd", "Te", "Cd", "Cd", "Te", "Te", "Te", "Te", "Te", "Cd", "Cd", "Cd", "Te", "Te", "Te", "Cd", "Cd", "Cd", "Te", "Te", "Te", "Cd", "Cd", "Cd", "Te", "Te", "Te", "Cd", "Cd", "Cd", "Te", "Te", "Te", "Cd", "Cd", "Cd", "Te", "Te", "Te", "Cd", "Cd", "Cd", "Te", "Te", "Te", "Cd", "Cd", "Cd", "Cd", "Te", "Cd", "Cd", "Te", "Te", "Cd", "Cd", "Te", "Te", "Te", "Cd", "Te", "Cd", "Cd", "Te", "Te", "Te", "Sc", "Pt", "Sc", "Sc", "Sc", "Pt", "Pt", "Sc", "Sc", "Pt", "Pt", "Pt", "Pt", "Pt", "Pt", "Pt", "Pt", "Pt", "Pt", "Pt", "Pt", "Pt", "Pt", "Pt", "Sc", "Sc", "Sc", "Sc", "Sc", "Sc", "Pt", "Pt", "Pt", "Pt", "Pt", "Pt", "Pt", "Pt", "Pt", "Pt", "Pt", "Pt", "Pt", "Pt", "Pt", "Pt", "Pt", "Pt", "Sc", "Sc", "Sc", "Sc", "Sc", "Sc", "Pt", "Pt", "Pt", "Pt", "Pt", "Pt"], "cartesian_positions_angstrom": [[3.493, 7.38, -16.189], [-4.993, 8.441, -16.104], [-7.758, 7.931, -16.11], [0.414, 9.561, -16.076], [-5.435, 11.228, -16.112], [-1.502, 3.562, -16.107], [1.12, 4.143, -16.089], [0.798, 6.803, -16.067], [-2.696, 11.756, -16.038], [-1.89, 6.268, -16.026], [-4.606, 5.721, -15.963], [-2.29, 9.004, -15.894], [-6.581, 9.567, -14.21], [2.043, 8.417, -14.166], [-3.955, 10.208, -14.122], [-9.011, 6.426, -14.049], [-6.3, 6.886, -14.082], [-0.632, 7.75, -14.074], [-2.86, 4.595, -14.089], [0.043, 2.612, -14.07], [-1.088, 10.598, -13.92], [-3.462, 7.406, -13.918], [2.206, 5.66, -13.965], [-0.249, 5.249, -12.144], [-4.584, 5.71, -12.036], [-2.346, 9.161, -11.902], [-4.588, 11.848, -11.655], [-2.578, 2.19, -11.656], [-6.604, 9.549, -11.652], [-0.085, 6.313, -9.513], [-2.241, 8.204, -9.256], [-9.188, 6.695, -9.233], [-4.623, 6.681, -9.272], [-6.908, 8.362, -9.167], [2.224, 8.027, -9.027], [-4.656, 4.969, -7.0], [-4.584, 11.521, -6.96], [-0.04, 4.934, -6.993], [-2.301, 9.85, -6.947], [-6.944, 9.972, -6.851], [-2.356, 3.338, -6.903], [-2.32, 8.201, -4.639], [-6.959, 8.201, -4.639], [-2.32, 1.64, -4.639], [-4.639, 6.561, -4.639], [-9.278, 6.561, -4.639], [0.0, 6.561, -4.639], [-4.639, 4.92, -2.32], [-4.639, 11.481, -2.32], [0.0, 4.92, -2.32], [-2.32, 9.841, -2.32], [-6.959, 9.841, -2.32], [-2.32, 3.28, -2.32], [-2.32, 8.201, 0.0], [-6.959, 8.201, 0.0], [-2.32, 1.64, 0.0], [-4.639, 6.561, 0.0], [-9.278, 6.561, 0.0], [0.0, 6.561, 0.0], [-4.639, 4.92, 2.32], [-4.639, 11.481, 2.32], [0.0, 4.92, 2.32], [-2.32, 9.841, 2.32], [-6.959, 9.841, 2.32], [-2.32, 3.28, 2.32], [-2.32, 8.201, 4.639], [-6.959, 8.201, 4.639], [-2.32, 1.64, 4.639], [-4.639, 6.561, 4.639], [-9.278, 6.561, 4.639], [0.0, 6.561, 4.639], [-4.646, 4.927, 6.968], [-4.637, 11.535, 6.987], [0.02, 4.869, 6.878], [-2.342, 9.888, 6.9], [-6.917, 9.825, 6.979], [-2.32, 3.26, 6.99], [-0.01, 0.135, 9.268], [-2.328, 8.086, 9.092], [-4.719, 6.593, 9.282], [0.082, 6.504, 9.164], [-2.33, 1.702, 9.334], [-6.944, 8.312, 9.397], [-2.297, 10.09, 10.956], [2.258, 3.767, 11.452], [-4.558, 4.818, 11.534], [-4.512, 11.625, 11.609], [-0.073, 5.202, 11.577], [-2.088, 3.261, 11.793], [-2.052, 1.57, 14.051], [-8.931, 6.359, 14.166], [-5.202, 4.668, 14.228], [-1.59, 6.402, 14.636], [-4.628, 8.522, 14.636], [1.637, 4.106, 14.652], [0.321, 2.417, 16.588], [0.002, 5.28, 16.548], [-0.331, 8.111, 16.607], [2.778, 5.917, 16.644], [-3.391, 10.305, 16.616], [-3.087, 7.48, 16.608], [-6.152, 9.638, 16.599], [-5.871, 6.838, 16.663], [-2.757, 4.682, 16.658], [-2.34, 2.045, 16.62], [-8.487, 6.362, 16.717], [-5.395, 4.186, 16.725], [1.552, 4.191, 18.535], [-1.523, 6.381, 18.554], [-4.627, 8.568, 18.582], [1.169, 6.92, 18.63], [-1.139, 3.647, 18.637], [-1.924, 9.106, 18.654], [-7.338, 8.032, 18.658], [-5.023, 11.288, 18.658], [-4.231, 5.844, 18.677], [-0.777, 0.919, 18.696], [-3.842, 3.09, 18.709], [-6.947, 5.283, 18.741], [0.402, 2.56, 20.71], [-5.786, 6.941, 20.713], [-2.683, 4.741, 20.71], [2.709, 5.824, 20.701], [-3.478, 10.2, 20.715], [-0.372, 8.012, 20.707], [0.015, 5.28, 20.665], [-6.182, 9.663, 20.674], [-3.074, 7.476, 20.68], [-2.302, 2.003, 20.721], [-8.504, 6.385, 20.718], [-5.394, 4.189, 20.727], [1.569, 4.186, 22.749], [-4.641, 8.582, 22.752], [-1.527, 6.377, 22.737], [-0.752, 0.906, 22.749], [-6.956, 5.297, 22.749], [-3.851, 3.102, 22.746], [-1.135, 3.64, 22.749], [-7.33, 8.026, 22.757], [-4.248, 5.847, 22.739], [1.18, 6.916, 22.737], [-5.02, 11.3, 22.756], [-1.929, 9.121, 22.736], [0.413, 2.546, 24.812], [-5.793, 6.945, 24.809], [-2.696, 4.748, 24.755], [2.734, 5.819, 24.8], [-3.488, 10.217, 24.799], [-0.378, 8.024, 24.752], [0.03, 5.276, 24.768], [-6.186, 9.651, 24.841], [-3.096, 7.484, 24.75], [-2.306, 1.991, 24.781], [-8.475, 6.386, 24.817], [-5.414, 4.214, 24.78]]}}], "notes_on_the_results": {"notes": ["in cell 1 the two interfaces together are rich in the semiconductor's anions, as the search could choose among a face's endings and add atoms; a real contact with fewer to draw on could have another barrier", "at electron barriers under 0.12 eV the Fermi level is inside r²SCAN's own conduction band, whose electrons may hold the barrier up", "the search could add or remove atoms at the chemical potentials given, as if from a reservoir, and the interface energy includes what that gained; had the two crystals been their only source, with pure elements left over, the same cells would give 1.73 J/m², or less if those elements reacted in turn", "the calculated gap is 0.2 to 0.4 eV narrower than the measured one"]}, "run_times": ["structure search with the learned potential PET-MAD, 3 runs (98 to 155 atoms): 448 to 1,695 s each on 16 vCPUs (AMD EPYC, Intel Xeon).", "r²SCAN relaxation in our DFT code, 2 runs (146 to 155 atoms): 537 to 915 s each on 16 vCPUs (AMD EPYC, Intel Xeon).", "r²SCAN single point in our DFT code (146 atoms): 552 s on 60 vCPUs (AMD EPYC).", "r²SCAN single point in our DFT code (155 atoms): 223 s on 60 vCPUs (AMD EPYC)."]}